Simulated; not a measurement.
{"formula": "C6H3ONCl4", "space_group": "P-1", "property": "Bader charges", "method": {"name": "r²SCAN+rVV10, with Bader's analysis of the density", "program": "our DFT code", "known_error": "In our tests on over 100 crystals, our DFT code's and VASP's mean charges of an element differed by 0.01 e in the median, and by about 0.3 e at most, in perchlorates, where our DFT code's match a calculation with all the electrons."}, "notes": ["Sites are numbered by element in the order of the structure's list, and are given only where an element's atoms differ by 0.05 e or more.", "A Bader charge is not an oxidation state: in a salt it's usually smaller, and in an alloy it also counts how the atoms share the space.", "Our own script averages the atoms' charges, and gives any maximum of the density on a bond between two like atoms of a non-metal or metalloid to those atoms.", "The remaining notes are on the crystal's structure and ground state.", "In a crystal of molecules, the gap in r²SCAN+rVV10 was typically 35 to 45% narrower than by G₀W₀ in our tests."], "structure": {"cell": {"a": 6.058, "b": 8.427, "c": 9.099, "alpha": 91.36, "beta": 106.98, "gamma": 96.35}, "sites": [["C", "2i", 0.0091, 0.1028, 0.2485], ["C", "2i", 0.091, 0.9561, 0.2845], ["C", "2i", 0.1116, 0.1711, 0.1423], ["C", "2i", 0.2437, 0.9364, 0.1977], ["C", "2i", 0.3899, 0.6652, 0.2773], ["C", "2i", 0.3797, 0.8137, 0.1774], ["H", "2i", 0.0448, 0.8751, 0.3635], ["H", "2i", 0.0927, 0.2832, 0.0883], ["H", "2i", 0.3516, 0.0886, 0.0417], ["O", "2i", 0.4949, 0.8219, 0.0869], ["N", "2i", 0.2509, 0.0695, 0.1134], ["Cl", "2i", 0.1076, 0.5798, 0.277], ["Cl", "2i", 0.1862, 0.8137, 0.6798], ["Cl", "2i", 0.4376, 0.2656, 0.5326], ["Cl", "2i", 0.476, 0.4825, 0.7938]], "relaxed_in": "r²SCAN+rVV10", "starting_structure": "a measured one from the Crystallography Open Database"}, "values": {"mean_charges_e": {"C": 0.41, "H": 0.26, "O": -1.19, "N": -1.33, "Cl": -0.18}, "charges_of_unlike_sites_e": {"C1": 0.09, "C2": 0.02, "C3": 0.51, "C4": 0.41, "C5": 0.36, "C6": 1.05, "H1": 0.13, "H2": 0.13, "H3": 0.54, "Cl1": -0.17, "Cl2": -0.22, "Cl3": -0.16, "Cl4": -0.15}, "mean_basin_volumes_Å3": {"C": 8.7, "H": 5.0, "O": 17.9, "N": 12.8, "Cl": 29.5}}, "ground_state": {"method": "r²SCAN+rVV10", "program": "our DFT code", "energy_above_hull_meV_per_atom": 235, "magnetic_order": "none"}, "notes_on_the_results": {"notes": ["The basins leave out 2% of the cell, where the density is under 0.001 electrons per bohr³."]}, "run_times": {"this_property": ["Our DFT code, r²SCAN+rVV10 single point with Bader charges (30 atoms, 96 k-points): 57 s on 16 vCPUs (Intel Xeon)."]}}